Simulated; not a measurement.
{"formula": "FeSn2", "space_group": "Fddd", "property": "Mössbauer parameters", "of": {"nucleus": "119Sn"}, "method": {"name": "r²SCAN", "program": "dft", "known_error": "In our tests its isomer shifts missed 27 measured ones by 0.12 mm/s on average, and its splittings were typically a quarter off, and too large for tin(II)."}, "notes": ["The parameters are for atoms at rest. Velocities are for the γ ray of 23.87 keV. The splitting has the sign of eQVzz, for the excited level's tabulated quadrupole moment Q of −132 mb (Stone, IAEA, INDC(NDS)-0833, 2021). A site's number counts its element's sites in the structure's order.", "The hyperfine field rests on the calculated magnetic order, leaves out its orbital and dipolar parts, and isn't given as a value. At Sb in Pd₂MnSb it was 15% too large (Phys. Rev. C 13, OSTI 7362589).", "The isomer shift is against CaSnO₃ or SnO₂, from the density at the nucleus by a straight line that is fitted to the measured shifts of 27 sites. How well it ranks similar crystals hasn't been tested.", "Spin–orbit coupling is left out, which can move the gradients at and beside Sn. In our tests it moved some heavy elements' by next to nothing, and Bi's in Bi₂Se₃ by over half.", "The gradients are those of the magnetic state, whose order, uneven filling of the orbitals or slight distortion can give a site a gradient or an asymmetry that the structure's symmetry forbids.", "The remaining notes are on the crystal's structure and ground state.", "r²SCAN puts the magnetic metals Cr, Fe and Co too low in energy beside many of their compounds, so one that has been made can seem unstable, most of all where that element is among its competing phases. r²SCAN puts grey tin, the reference for Sn, about 0.1 eV per atom too far below white tin, the metal (against the real difference in Mehl et al., arXiv:2010.07168). So a metal's formation energy can be about 0.1 eV too high for each Sn atom, as our fit to measured intermetallics also finds, with a wide scatter. That changes its energy above the hull only where elemental Sn is a competing phase.", "r²SCAN can give a metal moments that are too large, or that the real one lacks, and can choose the wrong order."], "caution": "The crystal's structure or ground state is in some doubt; see the notes after the results.", "values": {"sites": {"Sn1": {"isomer_shift_mm_per_s": 2.28, "quadrupole_splitting_mm_per_s": 1.22, "Vzz_1e21_V_per_m2": -14.5, "asymmetry": 0.36, "Vzz_axis": "at 21° to its shortest bond (to Fe)", "contact_hyperfine_field_T": null}, "Sn2": {"isomer_shift_mm_per_s": 2.26, "quadrupole_splitting_mm_per_s": 0.91, "Vzz_1e21_V_per_m2": -10.5, "asymmetry": 0.54, "Vzz_axis": "at 31° to its shortest bond (to Fe)", "contact_hyperfine_field_T": null}}, "mean_isomer_shift_mm_per_s": 2.27}, "structure": {"origin_choice": 2, "cell": {"a": 5.414, "b": 9.308, "c": 18.752}, "sites": [["Fe", "16g", 0.125, 0.125, 0.2511], ["Sn", "16f", 0.125, 0.2909, 0.125], ["Sn", "16g", 0.125, 0.125, 0.5443]], "relaxed_in": "r²SCAN", "starting_structure": "a calculated one from the Alexandria database"}, "ground_state": {"method": "r²SCAN", "program": "dft", "energy_above_hull_meV_per_atom": 159, "magnetic_order": "ferromagnetic"}, "notes_on_the_results": {"notes": ["At Sn1 the calculation gives a contact hyperfine field of +43.6 T, counted as positive along the crystal's net spin moment.", "At Sn2 the calculation gives a contact hyperfine field of +46.6 T, counted as positive along the crystal's net spin moment.", "By Löwdin's projections, Sn1's valence shell holds 1.57 s and 2.64 p electrons, of which the p orbital along the axis of Vzz holds 1.03 electrons, and the two across it 0.81 each on average; Sn2's valence shell holds 1.56 s and 2.67 p electrons, of which the p orbital along the axis of Vzz holds 1.00 electrons, and the two across it 0.83 each on average. These counts move charge from anions to cations, so they compare only between sites with like neighbours, and to about 0.03 electron. In our tests such counts followed large changes of a gradient, but not always those of about 10%. In a few test crystals an s electron was worth about +3.6 mm/s of shift, and a p electron −0.4.", "The remaining notes are on the crystal's structure and ground state.", "Another structure of this formula, a measured one (COD 8102963) in space group I4/mcm, lies 34 meV per atom below the crystal."]}, "run_times": {"this_property": ["r²SCAN single point with electric field gradients, 2 runs (12 atoms, spin-polarised): 35 s (384 k-points) and 75 s (768 k-points) on 16 vCPUs (AMD EPYC).", "r²SCAN single point (12 atoms, 384 k-points, spin-polarised): 52 s on 16 vCPUs (AMD EPYC).", "Together these used 43 vCPU-minutes."]}}